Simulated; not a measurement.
{"formula": "GeOSe", "space_group": "P-4", "property": "refractive index and optical absorption", "method": {"name": "r²SCAN by independent particles, moved to HSE06's gap, without excitons, local fields, phonons or spin–orbit coupling", "program": "dft", "known_error": "In our tests on 54 crystals with direct gaps over 1.2 eV, it missed the refractive index measured below the gap by 3% on average, while Abbe numbers were about a quarter too high, and absorption near the edge was often only half the measured."}, "notes": ["The onsets share the error of HSE06's gap. In our tests on 150 semiconductors to which it gave 1 to 4 eV, HSE06 missed the measured gap by 0.3 eV on average, and was up to about 1 eV too narrow in ionic ones.", "The remaining notes are on the crystal's structure and ground state.", "The gap in r²SCAN is typically 20 to 30% too narrow, by our tests."], "caution": "Some of these results are doubtful; see the notes after them.", "structure": {"cell": {"a": 5.32, "c": 8.957}, "sites": [["Ge", "1a", 0, 0, 0], ["Ge", "1d", 0.5, 0.5, 0.5], ["Ge", "2g", 0, 0.5, 0.2059], ["O", "4h", 0.1343, 0.2569, 0.0956], ["Se", "4h", 0.2343, 0.2629, 0.6542]], "relaxed_in": "r²SCAN", "starting_structure": "a calculated one from the Open Quantum Materials Database"}, "values": {"refractive_index_at_long_wavelengths": 2.25, "electronic_permittivity": 5.05, "refractive_index_at_589_nm": 2.38, "refractive_index_at_589_nm_by_polarisation": {"across c": 2.43, "along c": 2.3}, "birefringence_at_long_wavelengths": 0.09, "birefringence_at_589_nm": 0.131, "abbe_number": null, "onset_of_direct_absorption_at_1_per_μm_eV": 2.78, "onset_above_band_gap_eV": 0.06, "onset_of_direct_absorption_at_10_per_μm_eV": 3.45, "direct_absorption_at_589_nm_per_μm": 0, "efficiency_of_an_ideal_solar_cell_0.5_μm_thick_by_direct_absorption_percent": 7.0}, "ground_state": {"method": "r²SCAN", "program": "dft", "energy_above_hull_meV_per_atom": 120, "magnetic_order": "none"}, "notes_on_the_results": {"notes": ["Every transition is moved up by 0.64 eV, which makes the least direct gap 2.73 eV, as in HSE06. That is also its band gap.", "The transition across r²SCAN's least direct gap, at Γ, is allowed: its Kane energy 2|p|²/m is 1.79 eV, as a mean over polarisations (2.7 across c and 0.00 along c). That is summed over the 2 transitions within about 0.03 eV of the lowest.", "Some polarisation reaches 1 per μm at 2.76 eV, and at 3.12 eV all of them do, a spread of 0.37 eV. By axis, it is first reached at 2.76 eV across c and 3.12 eV along c.", "Up to 10 eV, the mean ε₂, smoothed by 0.1 eV, has peaks of 3.6 at 3.8 eV, 6.7 at 5.7 eV, 6.3 at 7.3 eV and 5.2 at 9.0 eV.", "The mean index rises by 0.1339 from 656 to 486 nm, for an Abbe number of 10.3, which doesn't count, since the crystal absorbs at or near those wavelengths.", "Sunlight (AM1.5G) offers 3.7 mA/cm² above the band gap of 2.73 eV, of which a film 500 nm thick on a mirror, with no reflection at its front, absorbs 3.2. With only the radiative loss of a perfect absorber with that gap, a film's efficiency would be 7.0%.", "Spin–orbit coupling, which is left out, narrows the band gap by 0.06 eV, and may move the onsets by as much.", "The remaining notes are on the crystal's structure and ground state.", "Another structure of this formula, one from Alexandria in space group P2_1/c, whose strongest bonds, judged by their lengths, form layers, lies 46 meV per atom below the crystal."]}, "run_times": {"this_property": ["HSE06 single point with band energies (12 atoms, 54 k-points, bands at 5 k-points): 23 s on 16 vCPUs (AMD EPYC).", "r²SCAN single point with independent-particle optics (12 atoms, 64 k-points, 121 bands, k·p interpolation between the k-points): 69 s on 4 vCPUs (Intel Xeon).", "r²SCAN single point with independent-particle optics (12 atoms, 64 k-points, 1 k-point for the optics, 20 empty bands): 26 s on 4 vCPUs (Intel Xeon).", "Together these used 12 vCPU-minutes."]}}